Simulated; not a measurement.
{"formula": "Sc4Rh3Ag", "space_group": "P4/mmm", "property": "relaxed structure and formation energy", "method": {"name": "r²SCAN", "program": "dft", "known_error": "On alloys and other crystals with few anions or none in our tests, it missed measured formation enthalpies by 0.05 eV per atom and volumes by 1.5% on average. Its competing phases and elements may have used any of our builds. Put on one zero, their energies agreed within 0.13 meV per atom in nine of ten, but about one magnetic run in fifty ended in another state."}, "notes": ["A learned potential took the relaxation's first steps, and DFT finished it. No distortion of lower symmetry was looked for, except any that an order of spins or orbitals brings, so the crystal may be unstable against one.", "The hull is built from a list of measured and predicted phases of these elements, in the same method. Most of those were relaxed by a learned potential and then loosely by DFT, which in a few left the potential's cell as it was.", "In our tests the cohesive energies of 22 transition metals missed by 0.4 eV per atom on average, and a compound carries its elements' errors in proportion.", "The states at the Fermi level are averaged over about 0.1 eV.", "A label such as Sc1 counts that element's sites, in the structure's order.", "The formation energy is relative to hcp Sc (ferromagnetic in r²SCAN, unlike the real metal; the moments lower that metal by about 40 meV per Sc atom), fcc Rh and fcc Ag.", "Our list of phases has no other structure of this formula, so none was compared."], "values": {"formation_energy_eV_per_atom": -0.871, "energy_above_hull_meV_per_atom": 2, "cohesive_energy_eV_per_atom": 5.28, "band_gap_eV": 0.0, "states_at_fermi_level_per_eV_per_atom": 0.41, "unenhanced_sommerfeld_coefficient_mJ_per_K2_per_mol_of_atoms": 0.97, "density_g_per_cm3": 7.11, "volume_Å3_per_atom": 17.41, "magnetic_order": "none", "dimensions_of_bonding": 3, "is_polar": false, "nearest_neighbours_Å": {"Sc–Rh": 2.76, "Sc–Ag": 2.98}, "neighbours": {"Sc1": "8 Rh (4 at 2.78 and 4 at 2.80 Å) and 6 Sc (4 at 3.20 and 2 at 3.25 Å)", "Sc2": "4 Rh at 2.76 Å, 4 Ag at 2.98 Å and 5 Sc (4 at 3.20 and 1 at 3.25 Å)", "Rh1": "8 Sc at 2.78 Å and 6 Rh (4 at 3.20 and 2 at 3.28 Å)", "Rh2": "8 Sc (4 at 2.76 and 4 at 2.80 Å) and 5 Rh (4 at 3.20 and 1 at 3.28 Å)", "Ag": "8 Sc at 2.98 Å and 4 Ag at 3.20 Å"}, "shortest_distances_of_other_pairs_Å": {"Rh–Ag": 3.54}, "lowest_mixture_of_other_formulas": [{"formula": "ScRh", "space_group": "Pm-3m", "share_of_atoms": 0.75, "formation_energy_eV_per_atom": -1.075, "structure_is_from": "the Materials Project"}, {"formula": "ScAg", "space_group": "Pm-3m", "share_of_atoms": 0.25, "formation_energy_eV_per_atom": -0.266, "structure_is_from": "the Materials Project"}], "energy_above_that_mixture_meV_per_atom": 2}, "structure": {"cell": {"a": 3.195, "c": 13.642}, "sites": [["Sc", "2g", 0, 0, 0.119], ["Sc", "2g", 0, 0, 0.3575], ["Rh", "1c", 0.5, 0.5, 0], ["Rh", "2h", 0.5, 0.5, 0.2407], ["Ag", "1d", 0.5, 0.5, 0.5]], "relaxed_in": "r²SCAN", "before_relaxation": {"source": "a calculated one from the Alexandria database", "space_group": "P4/mmm", "cell": {"a": 3.214, "c": 13.735}, "sites": [["Sc", "2g", 0, 0, 0.119], ["Sc", "2g", 0, 0, 0.3556], ["Rh", "1c", 0.5, 0.5, 0], ["Rh", "2h", 0.5, 0.5, 0.2404], ["Ag", "1d", 0.5, 0.5, 0.5]]}}, "notes_on_the_results": {"notes": ["The relaxed crystal is itself among the listed phases, one from Alexandria.", "No lower state came from starting with parallel or opposed spins."]}, "run_times": {"relaxation_and_ground_state": ["The learned potential PET-MAD, first guess at the structure, which DFT may not use (8 atoms): 10 s on 4 vCPUs (AMD EPYC).", "r²SCAN single point, 10 runs: from 8 s (8 atoms, 256 k-points, light settings) to 37 s (16 atoms, 128 k-points, spin-polarised, light settings) on 4 vCPUs (AMD EPYC), summing to 3.5 min.", "r²SCAN single point (16 atoms, 128 k-points, spin-polarised, light settings): 15 s on 16 vCPUs (AMD EPYC).", "r²SCAN relaxation (8 atoms, 256 k-points, 6 steps): 22 s on 4 vCPUs (AMD EPYC).", "r²SCAN relaxation (8 atoms, 676 k-points, 4 steps): 9 s on 16 vCPUs (AMD EPYC).", "r²SCAN single point with band energies (8 atoms, 288 k-points, bands at 169 k-points): 27 s on 4 vCPUs (AMD EPYC).", "Together these used 24 vCPU-minutes."]}}